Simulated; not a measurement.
{"formula": "Ni6SnTe2", "space_group": "I4mm", "property": "band gap", "method": {"name": "HSE06, without phonons or spin–orbit coupling", "program": "dft", "known_error": "In our tests HSE06 left no gap in two magnets that are measured to have one of about 1 eV or more."}, "notes": ["The calculation keeps the crystal's symmetry, so it could miss a gap that needs orbitals or charges to order, or atoms to pair."], "caution": "Some of these results are doubtful; see the notes after them.", "values": {"band_gap_eV": 0.0, "sizes_of_the_largest_moments_within_atomic_spheres_μB": {"Ni": 0.87}}, "structure": {"cell": {"a": 3.77, "c": 19.149}, "sites": [["Ni", "2a", 0, 0, 0], ["Ni", "2a", 0, 0, 0.307], ["Ni", "4b", 0, 0.5, 0.0929], ["Ni", "4b", 0, 0.5, 0.4053], ["Sn", "2a", 0, 0, 0.4984], ["Te", "2a", 0, 0, 0.1763], ["Te", "2a", 0, 0, 0.8161]], "relaxed_in": "r²SCAN", "starting_structure": "a calculated one from the Materials Project"}, "ground_state": {"method": "r²SCAN", "program": "dft", "energy_above_hull_meV_per_atom": 38, "band_gap_eV": 0.0, "band_gap_with_spin_orbit_eV": 0.0, "magnetic_order": "ferromagnetic", "kind_of_order_is_decided_in_this_method": false}, "notes_on_the_results": {"notes": ["Neither spin has a gap at the Fermi level in HSE06.", "The moments change markedly in HSE06: one on Ni is 0.87 μB, against 0.01 μB in r²SCAN.", "HSE06's run for the gap ends with other moments than the ground state's: the moment on one Ni goes from 0.01 to 0.87 μB and some moments are opposed to the others.", "The remaining notes are on the crystal's structure and ground state.", "The magnetic order is undecided, since the lowest states are too close to rank with confidence. DFT often gives a metal weak moments that the real one lacks, so this one's may not be real."]}, "run_times": {"this_property": ["HSE06 single point with band energies (9 atoms, 147 k-points, bands at 5 k-points, spin-polarised): 2.5 min on 16 vCPUs (AMD EPYC).", "PBEsol+U single point (9 atoms, 25 k-points, spin-polarised): 6 s on 4 vCPUs (AMD EPYC 9R45).", "HSE06 single point (9 atoms, 147 k-points, spin-polarised): 39 s on 16 vCPUs (AMD EPYC).", "Together these used 51 vCPU-minutes."]}}